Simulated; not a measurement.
{"formula": "In7GaP8", "space_group": "F-43m", "property": "point defect", "of": {"defect": "O on P's site", "site": ["P", "16e", 0.875, 0.875, 0.875]}, "method": {"name": "r²SCAN+rVV10 supercell at one k-point, searched from several starting structures in PBEsol, corrected for its size, and set against HSE06's band edges", "program": "VASP 6.6.1, with our DFT code for the band edges and the permittivity, and pydefect 0.10.1 for the correction", "known_error": "Twenty donors' levels were 0.15 eV from measured ones on average, but the seven deeper than 0.1 eV were 0.4 off and the worst 1.4; formation energies were 0.5 eV off for Schottky and Frenkel pairs, nearly all in halides, and a like calculation of neutral oxygen vacancies was 0.8 eV off."}, "notes": ["O₂ is taken as no richer than at 1000 K and 1 bar, and all else is at 0 K.", "Only the nearest neighbours are listed, so longer bonds may be left out."], "caution": "Some of these results are doubtful; see the notes after them.", "values": {"host_band_gap_eV": 1.41, "stable_charges": [1, 0], "transition_levels": [{"charges": "+1/0", "above_valence_band_eV": 1.13, "below_conduction_band_eV": 0.28}], "formation_energy_with_fermi_level_at_valence_band_top_eV": {"+1": 0.54, "0": 1.67}, "formation_energy_with_fermi_level_in_mid_gap_eV": 1.24, "growth_for_these_energies": {"favours_the_defect": "most", "chemical_potentials_from_elements_at_0_K_eV": {"O": -3.36, "P": -0.7}, "in_equilibrium_with": ["the phases into which the crystal would decompose, in its place", "elemental In", "solid InP from the Materials Project", "solid Ga₂O₃ from the Materials Project"]}, "unpaired_electrons": {"+1": 0, "0": 1}, "capture_of_a_carrier": {"charge_before": 0, "captures": "hole", "zero_phonon_line_eV": 1.13, "relaxation_energy_eV": 0.13, "mean_phonon_energy_meV": 29, "huang_rhys_factor": 4.5, "classical_barrier_to_nonradiative_capture_eV": 1.95, "emission_peak_if_radiative_eV": 1.0, "emission_width_at_300_K_eV": 0.2}}, "structure": {"cell": {"a": 11.661}, "sites": [["In", "4a", 0, 0, 0], ["In", "24g", 0.0004, 0.25, 0.25], ["Ga", "4b", 0.5, 0.5, 0.5], ["P", "16e", 0.3804, 0.3804, 0.3804], ["P", "16e", 0.875, 0.875, 0.875]], "relaxed_in": "r²SCAN+rVV10", "starting_structure": "an ordered model of a disordered alloy, made by putting other elements into a structure from the Materials Project or the Crystallography Open Database and relaxing it with the learned potential PET-OMat"}, "ground_state": {"method": "r²SCAN+rVV10", "program": "our DFT code", "energy_above_hull_meV_per_atom": 14, "magnetic_order": "none"}, "notes_on_the_results": {"notes": ["Charges from +1 to −1 were calculated, in a supercell of 64 atoms whose images lie 11.7 Å apart. There, at one mean-value k-point, away from Γ, VASP relaxed eight defect structures with PBEsol, and then, with r²SCAN+rVV10, the best at each charge that the defect held. A relaxation stops, often at its first step in the second functional, once it is predicted to gain under 4 meV more in the first or 8 meV in the second, and that gain is counted. One that runs out of steps may have up to 50 meV left. The size correction (after Kumagai and Oba) uses a static permittivity of 12.5. Of two sites it is on the one that is lowest at a charge of +1, by 0.67 eV in PBEsol. Its other charges were started only there, and on another site its levels may differ.", "Aligned by the mean electrostatic potential, HSE06's valence-band top lies 0.23 eV below r²SCAN+rVV10's, and its conduction-band bottom 0.15 eV above r²SCAN+rVV10's, whose gap is 1.02 eV with the supercell's settings. Unless it is said below, a deep level stays put while those edges move, so its depth changes by that edge's shift.", "No negative state was found to be stable in the gap (though the crossing (0/−1) lies only 0.35 eV inside the conduction band).", "At a charge of +1, it has 4 In at 2.31 Å, where P had 4 In at 2.53 Å. At a charge of 0, with one unpaired electron and 39% of the atoms' spin on four In, it has 4 In at 2.27 Å, where P had 4 In at 2.53 Å.", "These energies put the crystal 14 meV per atom above its competing phases of other formulas, which is within the functional's error, so it is taken as level with them, which narrows the chemical potentials' range or fixes them.", "At a charge of 0 the defect can capture a hole from the valence-band top, which frees 1.13 eV. The atoms then move, by 1.1 amu^½ Å in mass-weighted distance, and give 0.13 eV to phonons, so the emission peaks at 1.00 eV. Of that relaxation, 0.03 eV is the correction for the cell's size, mostly for the ions' polarisation beyond it. The motion and its forces are only those within the cell. By the forces that set off that motion, the phonons' mean energy is 29 meV, and so the Huang–Rhys factor is 4.5. That makes the band 0.14 eV wide at half its height in the cold, and 0.20 eV at 300 K. The two states' parabolas cross 1.9 eV up, which is the classical barrier to capture without light. Any error in HSE06's gap passes into these energies. Stiff modes rule the phonons' mean energy, so the Huang–Rhys factor is a lower bound. In our tests in GaN, this method's emission peaks were 0.15 to 0.9 eV too low.", "These numbers aren't settled, and are only for information. With the Fermi level at the valence-band top, the formation energy came out at 3.43 eV at a charge of −1.", "The remaining notes are on the crystal's structure and ground state.", "At its size, the gap in r²SCAN+rVV10 is typically 20 to 40% too narrow, by our tests, and can be under half the real one."]}, "run_times": {"this_property": ["Our DFT code, r²SCAN single point, 2 runs (16 atoms): 5 s (3×3×3 k-mesh) and 8 s (5×5×5 k-mesh) on 4 vCPUs (AMD EPYC).", "Our DFT code, r²SCAN single point with band energies, 3 runs (16 atoms): from 6 s (3×3×3 k-mesh, bands at 2 k-points) to 12 s (3×3×3 k-mesh, bands at 22 k-points) on 4 vCPUs (AMD EPYC), summing to 28 s.", "Our DFT code, HSE06 single point (16 atoms, 4×4×4 k-mesh): 46 s on 16 vCPUs (AMD EPYC).", "Our DFT code, r²SCAN DFPT Γ-point phonons, permittivity and Born charges with their ground state (16 atoms, 4×4×4 k-mesh, 6×6×6 k-mesh for the density and further k-points of its own for the field's response): 83 s on 16 vCPUs (AMD EPYC).", "pydefect, finite-size charge corrections, 10 runs: 2 to 3 s each on 4 vCPUs (AMD EPYC), summing to 21 s.", "Its runs, timed or not, include those on the perfect crystal, and any on an element, but not those behind its hull of competing phases."]}}